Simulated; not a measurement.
{"formula": "NH4ScAs2O7", "space_group": "P2_1/c", "property": "point defect", "of": {"defect": "S on N's site"}, "method": {"name": "r²SCAN supercell at one k-point, searched from several starting structures in PBEsol, relaxed in VASP, given its energies by single points in our DFT code, corrected for its size, and set against HSE06's band edges", "program": "VASP 6.6.1 for the supercells' structures, with our DFT code for their energies, our DFT code for the band edges and the permittivity, and pydefect 0.10.1 for the correction", "known_error": "Twenty donors' levels were 0.15 eV from measured ones on average, but the seven deeper than 0.1 eV were 0.4 off and the worst 1.4; formation energies were 0.5 eV off for Schottky and Frenkel pairs, nearly all in halides, and a like calculation of neutral oxygen vacancies was 0.8 eV off. All those tests but the oxygen vacancies' had VASP's energies for the supercells, and not our DFT code's. The cells weren't relaxed again in our DFT code, which would usually change the energies only slightly."}, "notes": ["Charges from +1 to −1 were calculated, in a supercell of 120 atoms whose images lie 9.9 Å apart. There, at one mean-value k-point, away from Γ, VASP relaxed twelve defect structures with PBEsol, and then, with r²SCAN, the best at each charge that the defect held. A relaxation stops, often at its first step in the second functional, once it is predicted to gain under 4 meV more in the first or 8 meV in the second, and that gain is counted. One that runs out of steps may have up to 50 meV left. The size correction (after Kumagai and Oba) uses a static permittivity of 7.8 to 8.7 by axis.", "The remaining notes are on the crystal's structure and ground state.", "The gap in r²SCAN is typically 20 to 30% too narrow, by our tests."], "caution": "Some of these results are doubtful; see the notes after them.", "values": {"host_band_gap_eV": 5.89, "stable_charges": [1, -1], "transition_levels": [{"charges": "+1/-1", "above_valence_band_eV": 3.56, "below_conduction_band_eV": 2.33}], "formation_energy_with_fermi_level_at_valence_band_top_eV": {"+1": -0.34, "0": 3.86, "-1": 6.79}, "formation_energy_with_fermi_level_in_mid_gap_eV": 2.61, "growth_for_these_energies": {"chemical_potentials_from_elements_at_0_K_eV": {"S": -0.75, "N": 0.0}, "in_equilibrium_with": ["the phases into which the crystal would decompose, in its place", "solid As₂O₃ from the Materials Project", "solid H₂O from the Materials Project", "solid Sc(OH)₃ from the Materials Project", "solid ScAsO₄·H₂O (structure by analogy)", "solid (NH₄)₂SO₄ from the Materials Project"]}}, "structure": {"cell": {"a": 7.826, "b": 10.795, "c": 8.851, "beta": 107.8}, "sites": [["N", "4e", 0.1793, 0.1552, 0.0542], ["H", "4e", 0.1075, 0.1221, 0.1264], ["H", "4e", 0.0989, 0.2122, -0.0314], ["H", "4e", 0.2113, 0.08, -0.0023], ["H", "4e", 0.2967, 0.1964, 0.1214], ["Sc", "4e", 0.238, 0.6055, 0.2591], ["As", "4e", 0.1321, 0.5937, 0.8298], ["As", "4e", 0.4411, 0.6332, 0.6915], ["O", "4e", 0.0054, 0.5153, 0.2749], ["O", "4e", 0.0822, 0.7315, 0.741], ["O", "4e", 0.1467, 0.5964, 0.019], ["O", "4e", 0.306, 0.6121, 0.5075], ["O", "4e", 0.3435, 0.5493, 0.8156], ["O", "4e", 0.3582, 0.0691, 0.776], ["O", "4e", 0.4591, 0.7199, 0.2565]], "relaxed_in": "r²SCAN", "starting_structure": "a measured one from the Crystallography Open Database"}, "ground_state": {"method": "r²SCAN", "program": "our DFT code", "energy_above_hull_meV_per_atom": 20, "magnetic_order": "none"}, "notes_on_the_results": {"notes": ["The perfect crystal gains by a distortion that a defect or a carrier set off in another calculation, so it is probably unstable at 0 K, and these numbers are for the undistorted form.", "Aligned by the mean electrostatic potential, HSE06's valence-band top lies 0.80 eV below r²SCAN's, and its conduction-band bottom 0.44 eV above r²SCAN's, whose gap is 4.64 eV with the supercell's settings. Unless it is said below, a deep level stays put while those edges move, so its depth changes by that edge's shift.", "The formation energies and levels are from single points in our DFT code with r²SCAN, at the same k-point, on the structures that VASP relaxed: the perfect cell's and the defect's at charges of +1, 0 and −1. The elements' energies are our DFT code's too, as the chemical potentials are. The structures, the spins and the orbitals that decide which states count are VASP's. So are r²SCAN's own gap and band edges above.", "The level (+1/−1) takes more than one electron at once (negative U), and there the charge 0 lies 0.63 eV higher.", "At a charge of +1, it has 1 H at 1.34 Å, where N had 4 H at 1.03 Å (of which 3 H are now 1.71 to 1.83 Å away), and lies 0.3 Å off the site, and 2 H atoms have moved 0.9 Å away from the defect's site. At a charge of −1, it has 2 H at 1.35 Å, where N had 4 H at 1.03 Å (of which 2 H are now 2.09 to 3.22 Å away), and lies 1.0 Å off the site, and one H atom has moved 2.2 Å away from the defect's site.", "By these energies the crystal can't form from H₂, N₂ and O₂ at 1000 K and 1 bar (−0.71 eV for H, −1.03 eV for N and −1.10 eV for O), so, of the growths that its competing phases allow, the one that needs the least of those gases is taken, whether or not it is the best. These energies put the crystal 19 meV per atom above its competing phases of other formulas, which is within the functional's error, so it is taken as level with them, which narrows the chemical potentials' range or fixes them.", "At a charge of +1 and −1 at least one starting structure didn't settle, or rearranged the whole cell, and is left out.", "With the Fermi level less than 0.34 eV above the valence-band top its energy is below zero, so it would form until it had pushed the Fermi level back. The supercell's shape and volume were held, and the strain around this S reaches its images, so the formation energies may be too high or too low.", "Only the nearest neighbours are listed, so longer bonds may be left out. HSE06 often makes so wide a gap too narrow, by a few tenths of an eV or, in the widest, by over 2 eV, so levels may lie further from one edge or both than is given, and one just inside the true gap may be missed. The edges' error also passes into the formation energies of charged states, and of those with a shallow or localised carrier.", "The remaining notes are on the crystal's structure and ground state.", "Learned potentials relaxed some other structures of this formula and put them higher, and DFT didn't calculate them, so one may still be lower."]}, "run_times": {"this_property": ["Our DFT code, r²SCAN single point, 2 runs (60 atoms): 6 s (16 k-points) and 25 s (60 k-points) on 16 vCPUs.", "Our DFT code, HSE06 single point (60 atoms, 8 k-points): 3.4 min on 32 vCPUs (Intel Xeon).", "Our DFT code, r²SCAN single point with band energies (60 atoms, 36 k-points, bands at 4 k-points): 23 s on 16 vCPUs (Intel Xeon).", "Our DFT code, r²SCAN DFPT Γ-point phonons, permittivity and Born charges with their ground state (60 atoms, 16 k-points, further k-points of its own for the field's response): 6.0 min on 16 vCPUs (Intel Xeon).", "pydefect, finite-size charge corrections, 14 runs: 2 to 3 s each on 4 vCPUs, summing to 36 s.", "Our DFT code, r²SCAN single point, 4 runs (120 atoms, 1 k-point): from 44 s to 2.0 min (both of those: charged cell) on 4 vCPUs (Intel Xeon), summing to 5.4 min.", "Its runs, timed or not, include those on the perfect crystal, and any on an element, but not those behind its hull of competing phases."]}}